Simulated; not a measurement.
{"formula": "Tl2GeAs2S6", "space_group": "P-3", "property": "band gap", "method": {"name": "HSE06, without phonons or spin–orbit coupling, but for the values that name the coupling", "program": "dft", "known_error": "In our tests on 150 semiconductors to which it gave 1 to 4 eV, HSE06 missed the measured gap by 0.3 eV on average, and was up to about 1 eV too narrow in ionic ones."}, "notes": ["HSE06's band edges were sought on its k-mesh, at points where the ground state's bands lie at or near their edges, and where its own levels pointed to a narrower gap. So a place that symmetry doesn't fix is usually taken from those bands, and is only rough.", "The change that spin–orbit coupling makes to the gap is from HSE06 made self-consistent with it.", "Coordinates of k are in the reciprocal axes of the conventional cell."], "values": {"band_gap_eV": 1.33, "gap_type": "indirect", "valence_top_at": "near k = (0.17, 0.03, 0.34)", "conduction_bottom_at": "A", "least_direct_gap_eV": 1.47, "least_direct_gap_at": "A", "band_gap_with_spin_orbit_eV": 1.3, "least_direct_gap_with_spin_orbit_eV": 1.45}, "structure": {"cell": {"a": 6.52, "c": 7.103}, "sites": [["Tl", "2d", "1/3", "2/3", 0.3893], ["Ge", "1a", 0, 0, 0], ["As", "2d", "1/3", "2/3", 0.9377], ["S", "6g", 0.1166, 0.325, 0.7803]], "relaxed_in": "r²SCAN+rVV10", "starting_structure": "a calculated one from the Alexandria database"}, "ground_state": {"method": "r²SCAN+rVV10", "program": "dft", "energy_above_hull_meV_per_atom": 33, "band_gap_eV": 0.87, "band_gap_with_spin_orbit_eV": 0.85, "magnetic_order": "none"}, "notes_on_the_results": {"notes": ["At their nearest, the two edges' k-points lie 0.25 Å⁻¹ apart."]}, "run_times": {"this_property": ["HSE06 single point with band energies, 2 runs (11 atoms): 6 s (18 k-points, bands at 1 k-point) and 46 s (4×4×4 k-mesh, bands at 3 k-points) on 16 vCPUs.", "HSE06+SOC single point with band energies (11 atoms, 18 k-points, bands at 1 k-point): 70 s on 16 vCPUs (AMD EPYC).", "Together these used 33 vCPU-minutes."]}}